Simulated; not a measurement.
{"formula": "TaNbNiRh", "space_group": "P4mm", "property": "Bader charges", "method": {"name": "r²SCAN, with Bader's analysis of the density", "program": "our DFT code", "known_error": "In our tests on over 100 crystals, our DFT code's and VASP's mean charges of an element differed by 0.01 e in the median, and by about 0.3 e at most, in perchlorates, where our DFT code's match a calculation with all the electrons."}, "notes": ["A Bader charge is not an oxidation state: in a salt it's usually smaller, and in an alloy it also counts how the atoms share the space.", "Our own script averages the atoms' charges, and gives any maximum of the density on a bond between two like atoms of a non-metal or metalloid to those atoms.", "Electrons between the atoms, as in an electride, count as an atom's unless the density has a maximum there.", "The values leave out spin–orbit coupling."], "structure": {"cell": {"a": 3.188, "c": 5.961}, "sites": [["Ta", "1a", 0, 0, 0], ["Nb", "1b", 0.5, 0.5, 0.308], ["Ni", "1a", 0, 0, 0.5121], ["Rh", "1b", 0.5, 0.5, 0.767]], "relaxed_in": "r²SCAN", "starting_structure": "a calculated one from the Alexandria database"}, "values": {"mean_charges_e": {"Ta": 0.75, "Nb": 0.78, "Ni": -0.58, "Rh": -0.96}, "mean_basin_volumes_Å3": {"Ta": 15.3, "Nb": 14.6, "Ni": 13.3, "Rh": 17.4}}, "ground_state": {"method": "r²SCAN", "program": "our DFT code", "energy_above_hull_meV_per_atom": 66, "magnetic_order": "none"}, "run_times": {"this_property": ["Our DFT code, r²SCAN single point with Bader charges (4 atoms, 3,388 k-points): 42 s on 4 vCPUs (Intel Xeon)."]}}